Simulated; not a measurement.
{"formula": "LuNi2SiH", "space_group": "Cmcm", "property": "band gap", "method": {"name": "HSE06, without phonons or spin–orbit coupling", "program": "dft", "known_error": "In our tests HSE06 closed several narrow gaps, of up to 0.3 eV, and an optical one of 0.75 eV. A zero can also be false where the real crystal has a lower symmetry."}, "values": {"band_gap_eV": 0.0}, "structure": {"cell": {"a": 3.67, "b": 9.913, "c": 6.587}, "sites": [["Lu", "4c", 0, 0.4392, 0.25], ["Ni", "8f", 0, 0.164, 0.057], ["Si", "4c", 0, 0.7222, 0.25], ["H", "4a", 0, 0, 0]], "relaxed_in": "r²SCAN", "starting_structure": "a guess, made by putting other elements into another crystal's structure, and relaxing or resizing it with learned potentials"}, "ground_state": {"method": "r²SCAN", "program": "dft", "energy_above_hull_meV_per_atom": 0, "band_gap_eV": 0.0, "magnetic_order": "none"}, "run_times": {"this_property": ["HSE06 single point with band energies (10 atoms, 144 k-points, bands at 6 k-points): 87 s on 16 vCPUs (Intel Xeon).", "HSE06 single point (10 atoms, 144 k-points): 10 s on 16 vCPUs (AMD EPYC).", "Together these used 26 vCPU-minutes."]}}